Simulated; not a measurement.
{"formula": "K2NiCr2Se6", "space_group": "C2/m", "property": "refractive index and optical absorption", "method": {"name": "r²SCAN by independent particles, moved to HSE06's gap, without excitons, local fields, phonons or spin–orbit coupling", "program": "dft", "known_error": "We have no test on magnets, and in our tests on 54 other crystals with direct gaps over 1.2 eV, it missed the refractive index measured below the gap by 3% on average."}, "notes": ["In a magnet one shift for all transitions is crude, and those within an ion's own shell, which colour many such crystals, are missing.", "HSE06 can open a false gap in a magnetic chalcogenide, pnictide or intermetallic compound of V, Cr, Fe, Co or Ni that is really a metal, or make a real gap far too wide: in one of our tests three times the measured one.", "The onsets share the error of HSE06's gap. In our tests on 44 magnetic insulators of 3d metals, HSE06 missed the measured gap, mostly an edge of absorption, by 0.7 eV on average, and was usually too wide.", "The remaining notes are on the crystal's structure and ground state.", "r²SCAN can choose the wrong magnetic order, or give one to a crystal that really has none."], "caution": "The crystal's structure or ground state is in some doubt; see the notes after the results.", "values": {"refractive_index_at_long_wavelengths": 3.16, "electronic_permittivity": 9.99, "refractive_index_at_589_nm": 2.67, "refractive_index_at_589_nm_by_polarisation": {"nearly perpendicular to the bc plane": 2.59, "along b": 2.87, "at 4° from c": 2.69}, "birefringence_at_long_wavelengths": 0.8, "birefringence_at_589_nm": 0.285, "abbe_number": null, "onset_of_direct_absorption_at_1_per_μm_eV": 1.05, "onset_above_band_gap_eV": 0.17, "onset_of_direct_absorption_at_10_per_μm_eV": 1.19, "direct_absorption_at_589_nm_per_μm": 28, "efficiency_of_an_ideal_solar_cell_0.5_μm_thick_by_direct_absorption_percent": 25.4}, "structure": {"cell": {"a": 6.388, "b": 10.992, "c": 7.941, "beta": 105.84}, "sites": [["K", "4g", 0, 0.1714, 0], ["Ni", "2c", 0, 0, 0.5], ["Cr", "4h", 0, 0.3338, 0.5], ["Se", "4i", 0.2596, 0, 0.3238], ["Se", "8j", 0.2202, 0.1596, 0.6728]], "relaxed_in": "r²SCAN", "starting_structure": "a calculated one from the Alexandria database"}, "ground_state": {"method": "r²SCAN", "program": "dft", "energy_above_hull_meV_per_atom": 25, "magnetic_order": "antiferromagnetic"}, "notes_on_the_results": {"notes": ["Every transition is moved up by 0.41 eV, which makes the least direct gap 0.95 eV, as in HSE06. The band gap in HSE06 is 0.88 eV, and without phonons nothing is absorbed between the two.", "The transition across r²SCAN's least direct gap is forbidden or nearly so: its Kane energy 2|p|²/m is under 0.01 eV. The first transition at that point whose mean Kane energy is 1 eV or more lies 1.85 eV higher.", "Some polarisation reaches 1 per μm at 1.03 eV, and at 1.13 eV all of them do, a spread of 0.10 eV. The first polarisation lies at 5° from a and the last at 7° from c, 86° apart.", "Up to 8 eV, the mean ε₂, smoothed by 0.1 eV, has 5 peaks, of which the lowest in energy and the most prominent are 8.9 at 1.9 eV, 9.5 at 3.1 eV, 8.4 at 4.5 eV and 6.7 at 5.3 eV.", "Light of 589 nm lies above the direct gap, so the index there is the real part of a complex one, which we haven't tested and which can change fast with the wavelength. The mean index doesn't rise from 656 nm to 486, where it is 3.47 and 2.81, so it has no Abbe number.", "Sunlight (AM1.5G) offers 52.1 mA/cm² above the band gap of 0.88 eV, of which a film 500 nm thick on a mirror, with no reflection at its front, absorbs 46.6 by direct transitions. With only the radiative loss of a perfect absorber with that gap, a film's efficiency would be 25.4%.", "The remaining notes are on the crystal's structure and ground state.", "Without a U, the gap in r²SCAN of a compound with moments on an open d shell can be several times too narrow."]}, "run_times": {"this_property": ["HSE06 single point with band energies, 2 runs (22 atoms, 12 k-points, bands at 9 k-points, spin-polarised): 2.5 to 3.0 min each on 16 vCPUs (Intel Xeon).", "PBEsol+U single point, 6 runs (22 atoms, 6 k-points, spin-polarised): 14 to 24 s each on 4 vCPUs (Intel Xeon), summing to 1.9 min.", "PBEsol+U search for the lowest filling of the orbitals (22 atoms, 6 k-points, spin-polarised, light settings): 68 s on 4 vCPUs (Intel Xeon).", "r²SCAN single point with independent-particle optics (22 atoms, 80 k-points, 40-point k-mesh for the optics, 288 bands, k·p interpolation between the k-points, spin-polarised): 13 min on 16 vCPUs (Intel Xeon).", "r²SCAN single point with independent-particle optics (22 atoms, 80 k-points, 1 k-point for the optics, 63 empty bands, spin-polarised): 2.5 min on 16 vCPUs (Intel Xeon).", "Together these used 5.9 vCPU-hours."]}}